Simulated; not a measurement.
{"formula": "HfZrO4", "space_group": "P2_1", "property": "Seebeck coefficient against doping and temperature", "of": {"carriers": "electrons"}, "method": {"name": "Boltzmann equation at a constant relaxation time, on HSE06's bands with spin–orbit coupling, as our own script fitted them to its levels and r²SCAN's", "program": "The DFT code and BoltzTraP2 26.3.1"}, "notes": ["BoltzTraP2 interpolated the bands from 396 k-points that symmetry leaves distinct, and misses further points near the edges by about 2 meV.", "Each mass is that of one parabolic band with as many electrons and the same conductivity or Seebeck coefficient.", "The values without an axis are for grains of all orientations side by side. In so low a symmetry the axes are the conductivity's principal ones, which are found anew at each doping and temperature.", "While one sign of carrier conducts, the coefficient depends on how the relaxation time changes with energy, and not on its length. The second set of values has scattering in proportion to the density of states, which in doped crystals missed measurements by more, nearly always falling short, and sometimes had the wrong sign.", "Doping only moves the Fermi level in the static crystal's bands, which is crude at 10²¹ per cm³. Phonon drag and polarons are left out, and whether the crystal can be so doped or so heated isn't calculated.", "The remaining notes are on the crystal's structure and ground state.", "The gap in r²SCAN is typically 20 to 30% too narrow, by our tests."], "caution": "Some of these results are doubtful; see the notes after them.", "values": {"net_doping_per_cm3": [1e+18, 1e+19, 1e+20, 1e+21], "seebeck_coefficient_microvolt_per_K": {"300 K": [-708, -510, -318, -147], "600 K": [-803, -605, -407, -215], "900 K": [-845, -647, -448, -252]}, "seebeck_coefficient_with_scattering_by_density_of_states_microvolt_per_K": {"300 K": [-598, -401, -213, -84], "600 K": [-735, -537, -342, -168], "900 K": [-803, -604, -407, -220]}, "seebeck_coefficient_by_axis_microvolt_per_K": {"best conducting": {"300 K": [-708, -510, -316, -142], "600 K": [-802, -604, -407, -216], "900 K": [-846, -648, -450, -254]}, "second": {"300 K": [-723, -525, -334, -167], "600 K": [-818, -620, -422, -227], "900 K": [-854, -656, -458, -260]}, "third": {"300 K": [-686, -488, -295, -120], "600 K": [-770, -571, -374, -182], "900 K": [-814, -616, -418, -222]}}, "conductivity_over_relaxation_time_1e18_per_ohm_m_s": {"300 K": [0.012, 0.12, 1.2, 10], "600 K": [0.0093, 0.093, 0.92, 8.7], "900 K": [0.0079, 0.079, 0.79, 7.6]}, "conductivity_over_relaxation_time_by_axis_1e18_per_ohm_m_s": {"best conducting": {"300 K": [0.017, 0.17, 1.6, 14], "600 K": [0.013, 0.13, 1.3, 12], "900 K": [0.011, 0.11, 1.1, 11]}, "second": {"300 K": [0.012, 0.12, 1.1, 11], "600 K": [0.01, 0.1, 1.0, 10], "900 K": [0.0094, 0.094, 0.94, 9.2]}, "third": {"300 K": [0.0074, 0.073, 0.71, 5.5], "600 K": [0.0045, 0.045, 0.45, 3.9], "900 K": [0.0033, 0.033, 0.33, 3.0]}}, "fermi_level_above_the_conduction_band_bottom_eV": {"300 K": [-0.14, -0.08, -0.02, 0.06], "600 K": [-0.35, -0.23, -0.11, 0.02], "900 K": [-0.58, -0.4, -0.23, -0.04]}, "conductivity_mass_in_electron_masses": {"300 K": [2.4, 2.4, 2.4, 2.7], "600 K": [3.0, 3.0, 3.1, 3.3], "900 K": [3.5, 3.5, 3.6, 3.7]}, "seebeck_mass_in_electron_masses": {"300 K": [5.3, 5.3, 5.4, 5.9], "600 K": [5.5, 5.5, 5.5, 5.5], "900 K": [5.1, 5.1, 5.1, 5.0]}, "highest_power_factor_over_relaxation_time_1e10_W_per_m_K2_s": {"300 K": 22, "600 K": 40, "900 K": 48}, "doping_at_that_power_factor_per_cm3": {"300 K": 9e+20, "600 K": 1e+21, "900 K": 1e+21}, "seebeck_coefficient_at_that_power_factor_microvolt_per_K": {"300 K": -152, "600 K": -215, "900 K": -252}, "gap_of_these_bands_eV": 5.68}, "structure": {"cell": {"a": 5.051, "b": 5.078, "c": 5.267, "beta": 90.03}, "sites": [["Hf", "2a", 0.2324, 0, 0.032], ["Zr", "2a", 0.2341, 0.5011, 0.4687], ["O", "2a", 0.0367, 0.2498, 0.7327], ["O", "2a", 0.0386, 0.7501, 0.7709], ["O", "2a", 0.428, 0.1387, 0.3662], ["O", "2a", 0.4338, 0.6433, 0.133]], "relaxed_in": "r²SCAN", "starting_structure": "an ordered model of a disordered alloy, made by putting other elements into a structure from the Materials Project or the Crystallography Open Database and relaxing it with the learned potential PET-OMat"}, "ground_state": {"method": "r²SCAN", "program": "dft", "energy_above_hull_meV_per_atom": 19, "magnetic_order": "none"}, "notes_on_the_results": {"notes": ["The bands are r²SCAN's, corrected by a fit to HSE06's own levels at 44 k-points. Near the edges the fit misses a point that is left out of it by about 3 meV, on average.", "The bands have a gap of 5.68 eV, against a gap of 4.56 eV in r²SCAN with spin–orbit coupling.", "Within 0.3 eV of their bottom, the conduction bands have minima at a point near k = (0.42, 0.36, 0.26) (4 valleys, with one spin), at a point near k = (0.42, 0.39, 0.28) (4 valleys, with one spin, 0.05 eV higher), at the zone-boundary point k = (0.5, 0, 0) (one valley, 0.06 eV higher), at a point near k = (0.5, 0.36, −0.5) (2 valleys, with one spin, 0.17 eV higher) and further off at other points. Here k is in the reciprocal axes of the conventional cell. Valleys with a barrier of under 15 meV between them count as one. Where the coupling parts the spins, a valley that is named for a point may lie beside it.", "The highest power factor is sought among the dopings of 10¹⁷ to 10²¹ per cm³ that give the coefficient the carriers' own sign, and leave the Fermi level within 0.5 eV of the gap. At 600 and 900 K it is still rising at one of those limits."], "on_the_method": {"known_error": "In our only tests with gaps over 1 eV in r²SCAN, on three oxides and TiCoSb, whose gaps reach 2.2 eV, it fell short of all 14 measured coefficients, typically by a third."}}, "run_times": {"this_property": ["r²SCAN+SOC single point with band energies, 8 runs (12 atoms, 90 k-points): from 14 s (bands at 15 k-points) to 38 s (bands at 100 k-points) on 16 vCPUs (AMD EPYC), summing to 3.2 min.", "Gaussian-process model of a hybrid's correction to the bands, 3 runs: 4 s each on 4 vCPUs (AMD EPYC), summing to 12 s.", "HSE06+SOC single point with band energies, 2 runs (12 atoms, 36 k-points, light settings): 1.8 min (bands at 12 k-points) and 3.4 min (bands at 18 k-points) on 16 vCPUs (AMD EPYC).", "BoltzTraP2, band interpolation and Boltzmann transport (12 atoms, 24 bands, 396 irreducible k-points): 14 s on 4 vCPUs (AMD EPYC).", "BoltzTraP2, band interpolation and search for valleys (12 atoms, 24 bands, 396 irreducible k-points): 7 s on 4 vCPUs (AMD EPYC).", "Together these used 2.3 vCPU-hours."]}}